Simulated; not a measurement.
{"formula": "PrAlO3", "space_group": "Pm-3m", "property": "refractive index and optical absorption", "method": {"name": "r²SCAN by independent particles, moved to HSE06's gap, without excitons, local fields, phonons or spin–orbit coupling", "program": "our DFT code"}, "notes": ["The 4f electrons of Pr are held in the core, so every transition from or to them is missing, and the real crystal can absorb light below these onsets.", "The remaining notes are on the crystal's structure and ground state.", "A real form can lie above another if it is made at high pressure or temperature. DFT can also misrank two forms, as r²SCAN puts rutile above anatase, and hcp Co above bcc.", "Pr is calculated as trivalent, with its 4f electrons held in the core, so their moment and levels are left out. Its PAW file is pslibrary's, regenerated with an added f projector that was set by agreement with VASP.", "Pr's filled 4f level can really lie above the anions' bands, and narrow the gap greatly.", "The gap in r²SCAN is usually too narrow, unless a real 4f level lies inside it."], "structure": {"cell": {"a": 3.765}, "sites": [["Pr", "1a", 0, 0, 0], ["Al", "1b", 0.5, 0.5, 0.5], ["O", "3c", 0, 0.5, 0.5]], "relaxed_in": "r²SCAN", "starting_structure": "a calculated one from the Materials Project"}, "values": {"refractive_index_at_long_wavelengths": 2.02, "electronic_permittivity": 4.09, "refractive_index_at_589_nm": 2.05, "abbe_number": 45, "onset_of_direct_absorption_at_1_per_μm_eV": 5.82, "onset_above_band_gap_eV": 1.48, "onset_of_direct_absorption_at_10_per_μm_eV": 6.19, "direct_absorption_at_589_nm_per_μm": 0, "efficiency_of_an_ideal_solar_cell_0.5_μm_thick_by_direct_absorption_percent": 0.0}, "ground_state": {"method": "r²SCAN", "program": "our DFT code", "energy_above_hull_meV_per_atom": 12, "magnetic_order_without_4f_moments": "none"}, "notes_on_the_results": {"notes": ["Every transition is moved up by 0.98 eV, which makes the least direct gap 4.76 eV, as in HSE06. The band gap in HSE06 is 4.34 eV, and without phonons nothing is absorbed between the two.", "The transition across r²SCAN's least direct gap, at Γ, is weak: its Kane energy 2|p|²/m is 0.08 eV, as a mean over polarisations. Several states lie at each end, and the Kane energy is summed over those at one end. The first transition at that point whose mean Kane energy is 1 eV or more lies 1.06 eV higher.", "Direct absorption that is under 1 per μm, but can still matter in a thick piece, begins at the least direct gap of 4.76 eV.", "Up to 12 eV, the mean ε₂, smoothed, has a peak of 6.6 at 9.1 eV.", "The onsets share the error of HSE06's gap. In our tests on crystals other than halides to which it gave 4 to 6 eV, HSE06 missed 14 measured band gaps by 0.4 eV on average, nearly always too narrow, and 28 edges of absorption by as much, either way.", "The remaining notes are on the crystal's structure and ground state.", "The crystal lies 12 meV per atom above another structure of this formula, one from the Materials Project in space group R-3c."], "on_the_method": {"known_error": "We have no test with 4f electrons held in the core, and in our tests on 54 other crystals with direct gaps over 1.2 eV, it missed the refractive index measured below the gap by 3% on average."}}, "run_times": {"this_property": ["Our DFT code, HSE06 single point with band energies (5 atoms, 5×5×5 k-mesh, bands at 2 k-points): 13 s on 16 vCPUs (AMD EPYC).", "Our DFT code, r²SCAN single point with independent-particle optics, 2 runs (5 atoms, 500 k-points): 4 s (1 k-point for the optics, 14 empty bands) and 8 s (19 empty bands) on 4 vCPUs (AMD EPYC).", "Together these used 4.3 vCPU-minutes."]}}